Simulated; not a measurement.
{"formula": "Ba3YTe4", "space_group": "P2/c", "property": "electric field gradients and quadrupole couplings", "method": {"name": "r²SCAN+rVV10", "program": "dft", "known_error": "In our tests on 74 crystals, 83 quadrupole couplings of various elements lay typically 10% from the measured ones, and within 25% four times in five, though small ones can be far off."}, "notes": ["The gradients are for atoms at rest. Vzz is the tensor's principal value of largest size. A coupling is the size of eQVzz/h, for the isotope's tabulated quadrupole moment Q (Stone, IAEA, INDC(NDS)-0833, 2021). A site's number counts its element's sites in the structure's order.", "Spin–orbit coupling is left out, which can move the gradients at and beside Te. In our tests it moved some heavy elements' by next to nothing, and Bi's in Bi₂Se₃ by over half."], "caution": "Some of these results are doubtful; see the notes after them.", "values": {"sites": {"Ba1": {"Vzz_1e21_V_per_m2": 7.63, "asymmetry": 0.42, "Vzz_axis": "towards a neighbouring Te", "isotope": "137Ba", "quadrupole_coupling_size_MHz": 43.5, "highest_NQR_line_MHz": 22.4}, "Ba2": {"Vzz_1e21_V_per_m2": -8.09, "asymmetry": 0.04, "Vzz_axis": "towards a neighbouring Te", "isotope": "137Ba", "quadrupole_coupling_size_MHz": 46.2, "highest_NQR_line_MHz": 23.1}, "Ba3": {"Vzz_1e21_V_per_m2": 2.01, "asymmetry": 0.62, "Vzz_axis": "at 52° to its shortest bond (to Te)", "isotope": "137Ba", "quadrupole_coupling_size_MHz": 11.5, "highest_NQR_line_MHz": 6.09}, "Y": {"Vzz_1e21_V_per_m2": 0.39, "asymmetry": 0.17}, "Te1": {"Vzz_1e21_V_per_m2": 9.87, "asymmetry": 0.05}, "Te2": {"Vzz_1e21_V_per_m2": -9.58, "asymmetry": 0.21}}}, "structure": {"cell": {"a": 8.346, "b": 9.587, "c": 8.215, "beta": 109.61}, "sites": [["Ba", "2e", 0, 0.123, 0.25], ["Ba", "2e", 0, 0.625, 0.25], ["Ba", "2f", 0.5, 0.3748, 0.25], ["Y", "2f", 0.5, 0.8782, 0.25], ["Te", "4g", 0.2643, 0.3572, 0.5169], ["Te", "4g", 0.2777, 0.1118, 0.9984]], "relaxed_in": "r²SCAN+rVV10", "starting_structure": "a calculated one from the Alexandria database"}, "ground_state": {"method": "r²SCAN+rVV10", "program": "dft", "energy_above_hull_meV_per_atom": 47, "magnetic_order": "none"}, "notes_on_the_results": {"notes": ["At Y, Te1 and Te2, a coarser mesh of k-points may change the gradient by up to a quarter, or by 0.04 × 10²¹ V/m² where it is small."]}, "run_times": {"this_property": ["r²SCAN+rVV10 single point with electric field gradients, 2 runs (16 atoms): 44 s (144 k-points) and 78 s (300 k-points) on 16 vCPUs (Intel Xeon)."]}}